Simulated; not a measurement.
{"formula": "AgI2Br4", "space_group": "P1", "property": "orbital make-up of the electronic states", "method": {"name": "r²SCAN+rVV10, with Löwdin's projections of the states", "program": "our DFT code", "known_error": "In our tests on 61 crystals, our DFT code and VASP agreed within 0.05 eV on a centre and 1 point on a share nine times in ten, but another choice of orbitals often changes a share by 10 to 60% of itself, and typically moves a centre by 0.1 eV, or by 0.3 for an early metal's d and 0.7 for a metal's p."}, "notes": ["Our DFT code projects the states on free atoms' orbitals, made orthogonal by Löwdin's method, and our own script averages over energy, so counts and shares are approximate.", "A shell's centre is the mean energy of the middle 80% of its filled states, over all its element's atoms, and its marks are the means around their 10% and 90% points. Its count includes its share of the bonds, so a formally empty shell has one too.", "Energies are from the Fermi level, and states are counted down to −12 eV, or −17 for I 5p and Br 4p. A shell may have gaps between its marks, so its centre is a mean and needn't be a level. Weight in a distant band can pull a mark far out, and the centre too.", "Densities of states are of both spins, and are converged to about 5%, except beside narrow peaks and in dips. Those at the Fermi level are averaged over about 0.1 eV, so beside a steep edge they take in its tail.", "The rest of the states lies in shells that aren't named, such as most elements' outer s, or in no orbital, as between the atoms. Most metals' empty p shells aren't projected on, so their neighbours' counts and shares take in part of that weight.", "These states are calculated without spin–orbit coupling, which would split Br 4p and I 5p."], "caution": "The crystal's structure or ground state is in some doubt; see the notes after the results.", "structure": {"cell": {"a": 5.663, "b": 6.835, "c": 7.238, "alpha": 69.93, "beta": 64.8, "gamma": 97.19}, "sites": [["Ag", "1a", 0, 0, 0], ["I", "1a", 0.579, 0.4361, 0.6573], ["I", "1a", 0.9009, 0.1038, 0.3661], ["Br", "1a", 0.0778, 0.9281, 0.641], ["Br", "1a", 0.2808, 0.7426, 1.0073], ["Br", "1a", 0.4311, 0.5869, 0.361], ["Br", "1a", 0.7275, 0.2718, 1.0305]], "relaxed_in": "r²SCAN+rVV10", "starting_structure": "a calculated one from the Alexandria database"}, "values": {"filled_shells": {"Ag 4d": {"electrons_per_atom": 9.7, "centre_eV": -3.59, "lower_mark_eV": -4.8, "upper_mark_eV": -1.8}, "I 5p": {"electrons_per_atom": 4.8, "centre_eV": -2.39, "lower_mark_eV": -5.2, "upper_mark_eV": -0.6}, "Br 4p": {"electrons_per_atom": 5.3, "centre_eV": -2.41, "lower_mark_eV": -4.9, "upper_mark_eV": -0.8}}, "states_at_the_fermi_level_per_eV_per_atom": 0.28, "mean_states_per_eV_per_atom_in_ranges_from_the_fermi_level": {"−1.5 to 0 eV": 1.03, "−0.3 to 0 eV": 0.31, "0 to 0.3 eV": 0.32, "0 to 1.5 eV": 0.23}, "shares_at_the_fermi_level_percent": {"Br 4p": 44, "I 5p": 39, "Ag 4d": 15, "the rest": 2}, "states_at_the_fermi_level_per_eV_per_atom_of_its_element": {"Ag 4d": 0.29, "I 5p": 0.37, "Br 4p": 0.21}}, "ground_state": {"method": "r²SCAN+rVV10", "program": "our DFT code", "energy_above_hull_meV_per_atom": 59, "magnetic_order": "none"}, "notes_on_the_results": {"notes": ["Within 1.5 eV of the Fermi level the density of states, per eV and atom and averaged over about 0.1 eV, is highest (1.58) at −0.80 eV. Unaveraged, it is under 0.002, as in a gap or a very light band, from about +0.57 to +0.87 eV.", "The remaining notes are on the crystal's structure and ground state.", "The crystal's relaxation moved far from the starting structure.", "By the formula's charges, there are holes on its Ag or its anions, which r²SCAN+rVV10 may spread too far. So the real crystal may have moments or a gap, as most other salts with such holes do in our calculations."]}, "run_times": {"this_property": ["Our DFT code, r²SCAN+rVV10 single point with density of states (7 atoms, 252 k-points, 1,573-point k-mesh for the density of states): 1.7 min on 16 vCPUs (Intel Xeon)."]}}